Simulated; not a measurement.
{"series": "Light impurities in hexagonal VN, between the sites", "what_changes": "the guest", "about": "These values are gathered from the members' own records, and the series may have further members that aren't given here. A pair of members is compared in the methods that have both. The methods disagree on it if two put it in opposite orders, each by more than any stated margin, and it's otherwise too close to tell if one is within that margin. Signs are counted likewise. A percentage is null where the mean size is within the margin. Agreement between methods doesn't show that they're right.", "quantities": [{"quantity": "the static solution energy from the guest's element, in eV", "methods_and_checks": ["Calculated in VASP, in an ideal crystal, at r²SCAN's structures, which began from learned potentials' searches. The other methods are single points. We found no sound measurement for this sort of guest and host, so these values are unchecked."], "members": [{"member": "H", "note": "The guest's element is taken as H₂ gas.", "r²SCAN": 0.91, "r²SCAN+rVV10": 0.88, "PBEsol": 0.81, "RPBE": 1.07}, {"member": "C", "note": "The guest's element is taken as diamond, which is not its standard state.", "r²SCAN": 5.96, "r²SCAN+rVV10": 6.03, "PBEsol": 5.84, "RPBE": 5.45}, {"member": "F", "note": "The guest's element is taken as F₂ gas.", "r²SCAN": 1.92, "r²SCAN+rVV10": 1.87, "PBEsol": 2.39, "RPBE": 2.49}, {"member": "Cl", "note": "The guest's element is taken as Cl₂ gas. In its lowest form the guest has taken a host atom's site, and pushed that atom out. In the lowest interstitial at least one of the host's atoms has left its own site, which may take a high barrier. The values assume that such an atom stays near, though it may go off altogether and leave the guest with a vacancy. By the quicker settings, the guest in the undisturbed crystal lies about 4.6 eV higher, and would have a higher solution energy, a stronger binding to vacancies and perhaps a lower barrier, by up to that much. Its own record lists a doubt.", "r²SCAN": 8.59, "r²SCAN+rVV10": 8.56, "PBEsol": 8.27, "RPBE": 8.39}], "agreement": {"margin": 0.03, "all methods": {"on_each_member's_sign": {"agree": 4, "disagree": 0}, "on_each_pair's_order": {"agree": 6, "disagree": 0}}, "r²SCAN+rVV10 against r²SCAN": {"on_each_member's_sign": {"agree": 4, "disagree": 0}, "on_each_pair's_order": {"agree": 6, "disagree": 0}, "mean_difference": -0.01, "mean_absolute_difference_as_percent_of_the_mean_size": 1.0, "mean_absolute_difference_in_changes_between_members_as_percent_of_their_mean_size": 1.3}, "PBEsol against r²SCAN": {"on_each_member's_sign": {"agree": 4, "disagree": 0}, "on_each_pair's_order": {"agree": 6, "disagree": 0}, "mean_difference": -0.0175, "mean_absolute_difference_as_percent_of_the_mean_size": 5.8, "mean_absolute_difference_in_changes_between_members_as_percent_of_their_mean_size": 8.8}, "RPBE against r²SCAN": {"on_each_member's_sign": {"agree": 4, "disagree": 0}, "on_each_pair's_order": {"agree": 6, "disagree": 0}, "mean_difference": 0.005, "mean_absolute_difference_as_percent_of_the_mean_size": 8.3, "mean_absolute_difference_in_changes_between_members_as_percent_of_their_mean_size": 13.3}}}, {"quantity": "the static migration barrier in the easiest direction, in eV", "methods_and_checks": [{"for": ["H"], "about": "Calculated in VASP, in an ideal crystal, at r²SCAN's structures, which began from learned potentials' searches. The other methods are single points. A check against measurements of hydrogen in compounds had too few cases for a verdict."}, {"for": ["C"], "about": "Calculated in VASP, in an ideal crystal, at r²SCAN's structures, which began from learned potentials' searches. The other methods are single points. A check against measurements of B, C, N or O in compounds had too few cases for a verdict."}, {"for": ["F", "Cl"], "about": "Calculated in VASP, in an ideal crystal, at r²SCAN's structures, which began from learned potentials' searches. The other methods are single points. We found no sound measurement for this sort of guest and host, so these values are unchecked."}], "members": [{"member": "H", "r²SCAN": 0.94, "r²SCAN+rVV10": 0.95, "PBEsol": 0.78, "RPBE": 0.81}, {"member": "C", "note": "With vacancies in equilibrium, r²SCAN has at most about 10^-28 of the guests as interstitials at 400 °C. Its own record lists a doubt.", "r²SCAN": 0.98, "r²SCAN+rVV10": 0.94, "PBEsol": 0.71, "RPBE": 0.97}, {"member": "F", "note": "With vacancies in equilibrium, r²SCAN has at most about 10^-14 of the guests as interstitials at 400 °C. Its own record lists a doubt.", "r²SCAN": 4.05, "r²SCAN+rVV10": 4.1, "PBEsol": 3.8, "RPBE": 3.56}, {"member": "Cl", "note": "In its lowest form the guest has taken a host atom's site, and pushed that atom out. In the lowest interstitial at least one of the host's atoms has left its own site, which may take a high barrier. The values assume that such an atom stays near, though it may go off altogether and leave the guest with a vacancy. By the quicker settings, the guest in the undisturbed crystal lies about 4.6 eV higher, and would have a higher solution energy, a stronger binding to vacancies and perhaps a lower barrier, by up to that much. With vacancies in equilibrium, r²SCAN has at most about 10^-32 of the guests as interstitials at 400 °C. Its own record lists a doubt.", "r²SCAN": 5.07, "r²SCAN+rVV10": 5.12, "PBEsol": 4.98, "RPBE": 4.61}], "agreement": {"margin": 0.03, "all methods": {"on_each_member's_sign": {"agree": 4, "disagree": 0}, "on_each_pair's_order": {"agree": 5, "disagree": 1}}, "r²SCAN+rVV10 against r²SCAN": {"on_each_member's_sign": {"agree": 4, "disagree": 0}, "on_each_pair's_order": {"agree": 5, "disagree": 0, "too_close_to_tell": 1}, "mean_difference": 0.0175, "mean_absolute_difference_as_percent_of_the_mean_size": 1.4, "mean_absolute_difference_in_changes_between_members_as_percent_of_their_mean_size": 2.0}, "PBEsol against r²SCAN": {"on_each_member's_sign": {"agree": 4, "disagree": 0}, "on_each_pair's_order": {"agree": 5, "disagree": 1}, "mean_difference": -0.192, "mean_absolute_difference_as_percent_of_the_mean_size": 7.0, "mean_absolute_difference_in_changes_between_members_as_percent_of_their_mean_size": 4.1}, "RPBE against r²SCAN": {"on_each_member's_sign": {"agree": 4, "disagree": 0}, "on_each_pair's_order": {"agree": 6, "disagree": 0}, "mean_difference": -0.272, "mean_absolute_difference_as_percent_of_the_mean_size": 9.9, "mean_absolute_difference_in_changes_between_members_as_percent_of_their_mean_size": 11.4}}}, {"quantity": "log₁₀ of a lone interstitial's diffusivity in m²/s, in the fastest direction at 400 °C, by transition-state theory with the guest's own vibrations", "methods_and_checks": [{"for": ["H"], "about": "Calculated in VASP, in an ideal crystal, at r²SCAN's structures, which began from learned potentials' searches. The other methods are single points. A check against measurements of hydrogen in compounds had too few cases for a verdict."}, {"for": ["C"], "about": "Calculated in VASP, in an ideal crystal, at r²SCAN's structures, which began from learned potentials' searches. The other methods are single points. A check against measurements of B, C, N or O in compounds had too few cases for a verdict."}, {"for": ["F", "Cl"], "about": "Calculated in VASP, in an ideal crystal, at r²SCAN's structures, which began from learned potentials' searches. The other methods are single points. We found no sound measurement for this sort of guest and host, so these values are unchecked."}], "members": [{"member": "H", "r²SCAN": -11.8, "r²SCAN+rVV10": -11.9, "PBEsol": -10.7, "RPBE": -10.9}, {"member": "C", "note": "With vacancies in equilibrium, r²SCAN has at most about 10^-28 of the guests as interstitials at 400 °C. Its own record lists a doubt.", "r²SCAN": -13.9, "r²SCAN+rVV10": -13.6, "PBEsol": -11.9, "RPBE": -13.9}, {"member": "F", "note": "With vacancies in equilibrium, r²SCAN has at most about 10^-14 of the guests as interstitials at 400 °C. Its own record lists a doubt.", "r²SCAN": -35.7, "r²SCAN+rVV10": -36.0, "PBEsol": -33.7}, {"member": "Cl", "note": "In its lowest form the guest has taken a host atom's site, and pushed that atom out. In the lowest interstitial at least one of the host's atoms has left its own site, which may take a high barrier. The values assume that such an atom stays near, though it may go off altogether and leave the guest with a vacancy. By the quicker settings, the guest in the undisturbed crystal lies about 4.6 eV higher, and would have a higher solution energy, a stronger binding to vacancies and perhaps a lower barrier, by up to that much. With vacancies in equilibrium, r²SCAN has at most about 10^-32 of the guests as interstitials at 400 °C. Its own record lists a doubt.", "r²SCAN": -45.4, "r²SCAN+rVV10": -45.4, "PBEsol": -44.0, "RPBE": -42.1}]}]}